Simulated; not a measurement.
{"formula": "Ca2Ir3PtGe4", "space_group": "P-4m2", "property": "plasma frequency and Fermi velocity", "method": {"name": "r²SCAN", "program": "The DFT code and BoltzTraP2 26.3.1", "known_error": "In our tests on 28 metals, its plasma frequencies missed the measured ones by 13% in the median and were mostly too high, most of all in the magnets Fe and FeSn, at 1.7 and 2.6 times the measured."}, "notes": ["BoltzTraP2 interpolated the bands from 288 irreducible k-points. The sums over the Fermi surface are at 300 K, without spin–orbit coupling. The plasma frequency is Drude's, unscreened. All electrons are taken to have one mean free path λ, which isn't calculated. Correlations that make electrons heavier are left out."], "structure": {"cell": {"a": 4.174, "c": 10.369}, "sites": [["Ca", "2g", 0, 0.5, 0.2534], ["Ir", "1a", 0, 0, 0], ["Ir", "2g", 0, 0.5, 0.6289], ["Pt", "1b", 0.5, 0.5, 0], ["Ge", "1c", 0.5, 0.5, 0.5], ["Ge", "1d", 0, 0, 0.5], ["Ge", "2g", 0, 0.5, 0.8645]], "relaxed_in": "r²SCAN", "starting_structure": "a calculated one from the Alexandria database"}, "values": {"plasma_frequency_eV": 3.77, "rms_fermi_velocity_1e5_m_per_s": 4.15, "resistivity_times_mean_free_path_1e-16_ohm_m2": 16.4, "lowest_plasma_frequency_eV": 2.34, "highest_plasma_frequency_eV": 4.31, "resistivity_times_mean_free_path_along_best_axis_1e-16_ohm_m2": 13.0, "resistivity_times_mean_free_path_along_worst_axis_1e-16_ohm_m2": 33.9}, "ground_state": {"method": "r²SCAN", "program": "dft", "energy_above_hull_meV_per_atom": 58, "magnetic_order": "none"}, "notes_on_the_results": {"notes": ["The plasma frequency is 4.31 eV in the ab plane and 2.34 along c, with a root mean square of 3.77. On their own k-mesh, these sums have 0.57 states per eV and atom at the Fermi level.", "The resistivity times λ is 13.0 × 10⁻¹⁶ Ω m² in the ab plane and 33.9 along c, with a harmonic mean of 16.4."]}, "run_times": {"this_property": ["r²SCAN single point with band energies (10 atoms, 256 k-points, bands at 50 k-points): 31 s on 4 vCPUs (AMD EPYC).", "r²SCAN single point with band energies, 4 runs (10 atoms, 256 k-points): from 17 s (bands at 126 k-points) to 29 s (bands at 320 k-points) on 16 vCPUs (AMD EPYC), summing to 92 s.", "BoltzTraP2, band interpolation and Boltzmann transport, 3 runs (10 atoms, 8 bands): from 4 s (50 irreducible k-points) to 5 s (288 irreducible k-points) on 4 vCPUs (AMD EPYC), summing to 13 s.", "Together these used 27 vCPU-minutes."]}}